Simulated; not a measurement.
{"formula": "Cu2RhBr6", "space_group": "C2/m", "property": "orbital make-up of the electronic states", "method": {"name": "r²SCAN+U+rVV10 (U = 3 eV on Cu), with Löwdin's projections of the states", "program": "our DFT code", "known_error": "In our tests on eleven compounds of Cr to Ni, VASP's U, which acts on other orbitals than our DFT code's, gave the d states 1 to 9 points more of the valence edge, in one made the lowest empty state another band's, and moved the d states' centre up by up to 0.4 eV and the anion's p down by up to 0.6 in the five where those were compared, while another choice of orbitals often changes a share by 10 to 60% of itself."}, "notes": ["Our DFT code projects the states on free atoms' orbitals, made orthogonal by Löwdin's method, and our own script averages over energy, so counts and shares are approximate.", "A shell's centre is the mean energy of the middle 80% of its filled states, over all its element's atoms, and its marks are the means around their 10% and 90% points. Its count includes its share of the bonds, so a formally empty shell has one too.", "Energies are from the Fermi level, and states are counted down to −12 eV, or −17 for Br 4p. A shell may have gaps between its marks, so its centre is a mean and needn't be a level. Weight in a distant band can pull a mark far out, and the centre too.", "The U lowers the filled states of the shell that it acts on and raises the empty ones, so these figures depend on its size.", "Densities of states are of both spins, and are converged to about 5%, except beside narrow peaks and in dips. Those at the Fermi level are averaged over about 0.1 eV, so beside a steep edge they take in its tail.", "The rest of the states lies in shells that aren't named, such as most elements' outer s, or in no orbital, as between the atoms. Most metals' empty p shells aren't projected on, so their neighbours' counts and shares take in part of that weight.", "These states are calculated without spin–orbit coupling, which would split Br 4p.", "The remaining notes are on the crystal's structure and ground state.", "r²SCAN+U+rVV10 can choose the wrong magnetic order, or give one to a crystal that really has none."], "caution": "The crystal's structure or ground state is in some doubt; see the notes after the results.", "values": {"filled_shells": {"Cu 3d": {"electrons_per_atom": 9.7, "centre_eV": -2.82, "lower_mark_eV": -4.2, "upper_mark_eV": -1.2}, "Rh 4d": {"electrons_per_atom": 7.8, "centre_eV": -2.99, "lower_mark_eV": -5.4, "upper_mark_eV": -1.2}, "Br 4p": {"electrons_per_atom": 5.3, "centre_eV": -3.38, "lower_mark_eV": -5.4, "upper_mark_eV": -1.1}}, "states_at_the_fermi_level_per_eV_per_atom": 0.51, "mean_states_per_eV_per_atom_in_ranges_from_the_fermi_level": {"−1.5 to 0 eV": 0.72, "−0.3 to 0 eV": 0.37, "0 to 0.3 eV": 0.33, "0 to 1.5 eV": 0.37}, "shares_at_the_fermi_level_percent": {"Cu 3d": 48, "Br 4p": 46, "Rh 4d": 4, "the rest": 2}, "states_at_the_fermi_level_per_eV_per_atom_of_its_element": {"Cu 3d": 1.1, "Rh 4d": 0.17, "Br 4p": 0.35}}, "structure": {"cell": {"a": 14.04, "b": 3.621, "c": 8.636, "beta": 102.1}, "sites": [["Cu", "4i", 0.3277, 0, 0.6422], ["Rh", "2a", 0, 0, 0], ["Br", "4i", 0.1376, 0, 0.5363], ["Br", "4i", 0.173, 0, 0.1473], ["Br", "4i", 0.4601, 0, 0.1741]], "relaxed_in": "r²SCAN+U+rVV10 (U = 3 eV on Cu)", "starting_structure": "a calculated one from the Alexandria database"}, "ground_state": {"method": "r²SCAN+U+rVV10", "program": "our DFT code", "energy_above_hull_meV_per_atom": 27, "magnetic_order": "ferromagnetic", "kind_of_order_is_decided_in_this_method": false}, "notes_on_the_results": {"notes": ["Within 1.5 eV of the Fermi level the density of states, per eV and atom and averaged over about 0.1 eV, is highest (1.30) at +1.15 eV. It stays above half of that from +1.02 to +1.28 eV. Unaveraged, it is under 0.002, as in a gap or a very light band, from about +0.43 to +0.78 eV.", "The remaining notes are on the crystal's structure and ground state.", "The magnetic order is undecided, since the lowest states are too close to rank with confidence.", "The electrons with a U may settle in several states, and this is the lowest that a search found in this cell.", "The crystal comes out as a metal with its U, which suits insulators: a U favours moments, and an order of charges or orbitals that would open a gap can be missed."]}, "run_times": {"this_property": ["Our DFT code, r²SCAN+U+rVV10 single point with density of states (9 atoms, 500 k-points, 2,888-point k-mesh for the density of states, spin-polarised): 3.1 min on 16 vCPUs (Intel Xeon)."]}}